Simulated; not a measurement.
{"formula": "YNiIn5", "space_group": "P4/mmm", "property": "orbital make-up of the electronic states", "method": {"name": "r²SCAN, with Löwdin's projections of the states", "program": "our DFT code", "known_error": "In our tests on 61 crystals, our DFT code and VASP agreed within 0.05 eV on a centre and 1 point on a share nine times in ten, but another choice of orbitals often changes a share by 10 to 60% of itself, and typically moves a centre by 0.1 eV, or by 0.3 for an early metal's d and 0.7 for a metal's p."}, "notes": ["Our DFT code projects the states on free atoms' orbitals, made orthogonal by Löwdin's method, and our own script averages over energy, so counts and shares are approximate.", "A shell's centre is the mean energy of the middle 80% of its filled states, over all its element's atoms, and its marks are the means around their 10% and 90% points. Its count includes its share of the bonds, so a formally empty shell has one too.", "Energies are from the Fermi level, and states are counted down to −12 eV, or −17 for Y 4d, In 5s and In 5p. A shell may have gaps between its marks, so its centre is a mean and needn't be a level. Weight in a distant band can pull a mark far out, and the centre too.", "Densities of states are of both spins, and are converged to about 5%, except beside narrow peaks and in dips. Those at the Fermi level are averaged over about 0.1 eV, so beside a steep edge they take in its tail.", "The rest of the states lies in shells that aren't named, such as most elements' outer s, or in no orbital, as between the atoms. Most metals' empty p shells aren't projected on, so their neighbours' counts and shares take in part of that weight.", "The d shell of Y is wide enough to take in part of the neighbours' states, so its weight in the filled states and at the Fermi level can be too high.", "These states are calculated without spin–orbit coupling, which would split In 5p."], "structure": {"cell": {"a": 4.578, "c": 7.441}, "sites": [["Y", "1a", 0, 0, 0], ["Ni", "1b", 0, 0, 0.5], ["In", "1c", 0.5, 0.5, 0], ["In", "4i", 0, 0.5, 0.305]], "relaxed_in": "r²SCAN", "starting_structure": "a calculated one from the Alexandria database"}, "values": {"filled_shells": {"Y 4d": {"electrons_per_atom": 2.4, "centre_eV": -2.52, "lower_mark_eV": -6.3, "upper_mark_eV": -0.5}, "Ni 3d": {"electrons_per_atom": 8.9, "centre_eV": -2.07, "lower_mark_eV": -3.0, "upper_mark_eV": -1.2}, "In 5s": {"electrons_per_atom": 1.1, "centre_eV": -5.93, "lower_mark_eV": -8.9, "upper_mark_eV": -2.3}, "In 5p": {"electrons_per_atom": 2.0, "centre_eV": -3.5, "lower_mark_eV": -7.7, "upper_mark_eV": -0.9}}, "states_at_the_fermi_level_per_eV_per_atom": 0.43, "mean_states_per_eV_per_atom_in_ranges_from_the_fermi_level": {"−1.5 to 0 eV": 0.42, "−0.3 to 0 eV": 0.38, "0 to 0.3 eV": 0.43, "0 to 1.5 eV": 0.42}, "shares_at_the_fermi_level_percent": {"In 5p": 45, "Ni 3d": 18, "Y 4d": 18, "In 5s": 16, "the rest": 4}, "states_at_the_fermi_level_per_eV_per_atom_of_its_element": {"Y 4d": 0.54, "Ni 3d": 0.54, "In 5s": 0.096, "In 5p": 0.27}}, "ground_state": {"method": "r²SCAN", "program": "our DFT code", "energy_above_hull_meV_per_atom": 2, "magnetic_order": "none"}, "notes_on_the_results": {"notes": ["Within 1.5 eV of the Fermi level the density of states, per eV and atom and averaged over about 0.1 eV, is highest (0.76) at the lower end of that range. Within 1.5 eV of the Fermi level it is lowest (0.31) at −0.60 eV."]}, "run_times": {"this_property": ["Our DFT code, r²SCAN single point with density of states (7 atoms, 320 k-points, 1,764-point k-mesh for the density of states): 37 s on 4 vCPUs (AMD EPYC)."]}}